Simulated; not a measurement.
{"formula": "RbNi(CN)2Br", "space_group": "I4/mmm", "property": "relaxed structure and formation energy", "method": {"name": "r²SCAN", "program": "dft", "known_error": "On compounds other than oxides and halides in our tests, it missed measured formation enthalpies by 0.06 eV per atom and volumes by 1.6% on average. Its competing phases and elements may have used any of our builds. Put on one zero, their energies agreed within 0.13 meV per atom in nine of ten, but about one magnetic run in fifty ended in another state."}, "notes": ["A learned potential took the relaxation's first steps, and DFT finished it. No distortion of lower symmetry was looked for, except any that an order of spins or orbitals brings, so the crystal may be unstable against one.", "The hull is built from a list of measured and predicted phases of these elements, in the same method. Most of those were relaxed by a learned potential and then loosely by DFT, which in a few left the potential's cell as it was.", "In our tests the cohesive energies of 22 transition metals missed by 0.4 eV per atom on average, and a compound carries its elements' errors in proportion.", "A label such as Ni1 counts that element's sites, in the structure's order.", "Our list of phases has no other structure of this formula, so none was compared.", "Its gap is called direct or indirect in the zone of the magnetic cell, which is twice as large as the crystal's primitive cell and folds its bands.", "r²SCAN can choose the wrong magnetic order, or give one to a crystal that really has none."], "caution": "Some of these results are doubtful; see the notes after them.", "structure": {"cell": {"a": 7.068, "c": 11.517}, "sites": [["Rb", "4d", 0, 0.5, 0.25], ["Ni", "2a", 0, 0, 0], ["Ni", "2b", 0, 0, 0.5], ["C", "8h", 0.183, 0.183, 0], ["N", "8h", 0.2992, 0.2992, 0], ["Br", "4e", 0, 0, 0.2714]], "relaxed_in": "r²SCAN", "before_relaxation": {"source": "a calculated one from the Materials Project", "space_group": "I4/mmm", "cell": {"a": 7.095, "c": 12.159}, "sites": [["Rb", "4d", 0, 0.5, 0.25], ["Ni", "2a", 0, 0, 0], ["Ni", "2b", 0, 0, 0.5], ["C", "8h", 0.1836, 0.1836, 0], ["N", "8h", 0.3004, 0.3004, 0], ["Br", "4e", 0, 0, 0.2767]]}}, "values": {"formation_energy_eV_per_atom": -0.395, "energy_above_hull_meV_per_atom": 178, "cohesive_energy_eV_per_atom": 4.9, "band_gap_eV": 1.81, "gap_is_direct": false, "least_direct_gap_eV": 1.94, "density_g_per_cm3": 3.19, "volume_Å3_per_atom": 20.55, "magnetic_order": "antiferromagnetic", "kind_of_order_is_decided_in_this_method": true, "net_moment_μB_per_formula_unit": 0.0, "dimensions_of_bonding": 3, "is_polar": false, "nearest_neighbours_Å": {"C–N": 1.16, "Ni–C": 1.83, "Ni–N": 2.01, "Ni–Br": 2.63, "Rb–Br": 3.54}, "neighbours": {"Rb": "4 Br at 3.54 Å [RbBr₄ square]", "Ni1": "4 C at 1.83 Å and 2 Br at 3.13 Å [NiC₄ square]", "Ni2": "4 N at 2.01 Å and 2 Br at 2.63 Å [NiN₄Br₂ octahedron]", "C": "1 N at 1.16 Å and 1 Ni at 1.83 Å (N–C–Ni 180°)", "N": "1 C at 1.16 Å and 1 Ni at 2.01 Å (C–N–Ni 180°)", "Br": "2 Ni at 2.63 and 3.13 Å (180° apart) and 4 Rb at 3.54 Å"}, "shortest_distances_of_other_pairs_Å": {"Rb–N": 3.84, "Rb–C": 3.87}, "lowest_mixture_of_other_formulas": [{"formula": "N2", "space_group": "Pa-3", "share_of_atoms": 0.286, "formation_energy_eV_per_atom": -0.016, "structure_is_from": "the Materials Project"}, {"formula": "RbBr", "space_group": "Fm-3m", "share_of_atoms": 0.286, "formation_energy_eV_per_atom": -1.989, "structure_is_from": "the Materials Project"}, {"formula": "C", "share_of_atoms": 0.286}, {"formula": "Ni", "share_of_atoms": 0.143}], "energy_above_that_mixture_meV_per_atom": 178}, "notes_on_the_results": {"notes": ["Through its 2 Br, Ni1 shares corners with 2 Ni (Ni–Br–Ni 180°). Through its 4 N and 2 Br, Ni2 shares corners with 2 Ni (Ni–Br–Ni 180°). That count leaves out Rb and C.", "The formation energy is relative to bcc Rb, ferromagnetic fcc Ni, graphite, N₂ molecules and solid Br₂.", "The relaxed crystal is itself among the listed phases, one from the Materials Project, and the Materials Project or the COD lists a sample in its space group.", "Without a U, the gap in r²SCAN of a compound with moments on an open d shell can be several times too narrow."]}, "run_times": {"relaxation_and_ground_state": ["r²SCAN single point, 7 runs: from 9 s (14 atoms, 32 k-points, light settings) to 27 s (14 atoms, 128 k-points, spin-polarised) on 4 vCPUs (AMD EPYC), summing to 2.1 min.", "r²SCAN single point, 2 runs (28 atoms, spin-polarised): 14 s (32 k-points, light settings) and 20 s (64 k-points) on 16 vCPUs (AMD EPYC).", "r²SCAN relaxation (14 atoms, 32 k-points, spin-polarised, 5 steps): 24 s on 4 vCPUs (AMD EPYC).", "r²SCAN single point with band energies, 3 runs (28 atoms, 64 k-points, spin-polarised): from 25 s (bands at 15 k-points) to 39 s (bands at 54 k-points) on 16 vCPUs (AMD EPYC), summing to 1.7 min.", "Together these used 47 vCPU-minutes."]}}